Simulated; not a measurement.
{"formula": "Ca3HfZr2N6", "space_group": "C2/m", "property": "self-trapping of a carrier as a small polaron", "of": {"carrier": "electron"}, "method": {"name": "r²SCAN supercell at one k-point, searched from several distortions in PBEsol, with the carrier's self-interaction avoided by taking its energy from an orbital of the distorted, neutral cell and its forces from a run with a twentieth of it", "program": "VASP 6.6.1, with our DFT code for the permittivities", "known_error": "In 34 cases in oxides and halides, of which only three were free holes, it agreed with measurement on whether a carrier traps itself."}, "notes": ["A starting distortion around a single atom was calculated for Ca, Zr and Hf, and for no other element.", "Only a few of the crystal's bonds and sites were distorted, so a trap elsewhere isn't ruled out.", "The values leave out spin–orbit coupling."], "structure": {"cell": {"a": 14.691, "b": 3.3, "c": 6.767, "beta": 105.31}, "sites": [["Ca", "2a", 0, 0, 0], ["Ca", "4i", 0.3335, 0, 0.6664], ["Hf", "2c", 0, 0, 0.5], ["Zr", "4i", 0.3337, 0, 0.1672], ["N", "4i", 0.1578, 0, 0.6016], ["N", "4i", 0.1744, 0, 0.0638], ["N", "4i", 0.4927, 0, 0.2718]], "relaxed_in": "r²SCAN", "starting_structure": "a calculated one from the Alexandria database"}, "values": {"trapping_energy_eV": 0.0}, "ground_state": {"method": "r²SCAN", "program": "our DFT code", "energy_above_hull_meV_per_atom": 1, "magnetic_order": "none"}, "notes_on_the_results": {"notes": ["The supercell has 72 atoms, and its images lie 9.9 Å apart. In that cell, at one mean-value k-point, away from Γ, VASP relaxed five starting distortions with PBEsol, in which none bound the electron, and then the likeliest of them with r²SCAN. In r²SCAN, at that k-point, the undistorted cell's lowest empty orbital is 44% on Zr, 30% on Ca, 16% on Hf and 10% on N, counting only what lies within spheres about the atoms, which would miss much of it if it is s-like.", "No self-trapped electron was found. From the likeliest starting structure it spread too far to count as localised in both functionals, even when the forces that it exerts on the atoms were artificially increased. So the trapping energy is given as 0. A large polaron, wider than the cell, isn't ruled out.", "The remaining notes are on the crystal's structure and ground state.", "At its size, the gap in r²SCAN is typically 20 to 40% too narrow, by our tests, and can be under half the real one."]}, "run_times": {"this_property": ["Our DFT code, r²SCAN single point (12 atoms, 64 k-points): 11 s on 4 vCPUs (AMD EPYC).", "Our DFT code, r²SCAN DFPT Γ-point phonons, permittivity and Born charges with their ground state (12 atoms, 160 k-points, further k-points of its own for the field's response): 89 s on 16 vCPUs (AMD EPYC)."]}}